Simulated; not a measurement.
{"material": "amorphous Al₆₀Si₄₀ oxide", "family": "silicate glasses and oxynitrides", "design": {"base": "Si", "second": "Al", "second_percent": 60, "third": null, "third_percent": 0, "fourth": null, "fourth_percent": 0, "nitrogen": 0}, "nominal_atomic_percent": {"Al": 22.22, "O": 62.96, "Si": 14.81}, "method": "The learned potential PET-MAD-S 1.6 cooled 6 melts of about 99 atoms (starting temperature 3500 to 4400 K) at 78 to 97 K/ps, with its pressure corrected to DFT's, to 45% of their starting temperature, and then to 300 K in a few ps. r²SCAN+rVV10 then relaxed each glass's atoms and volume at 0 K. Springs kept the hot anions from pairing. So fast a quench leaves more disorder than a real glass has, and the composition may really crystallise or unmix. VASP then calculated the cells in r²SCAN+rVV10 at one k-point, without spin. A cell counts as relaxed if no force is over 0.15 eV/Å. A learned potential proposes how the ions follow a strain or a field, and directions in which it slides are pinned. That can leave one cell's modulus a fifth too high. The moduli are Voigt's averages, an upper bound. Neighbours are counted within 1.32 times the cation's usual distance to its three nearest anions, and their means are over the cations. The mean bond length averages each kind of bond's median. The formation energy is from the elements' crystals and molecules, whose runs had their own cutoff and k-meshes, with no correction. The electrons' responses are plain r²SCAN's. The spectrum is of independent electrons on a finer mesh, with the empty bands raised by HSE06's shift. Tauc's line is fitted where α is 30,000 to 200,000 per cm, and no gap is given where it ends well below the cells' lowest transitions. The index is at 633 nm, from ε∞ in a finite field, with that spectrum's dispersion.", "check_against_measurements": {"summary": "Against measurements on dense films and bulk glasses of oxides and oxynitrides, this method's mean error, and its root-mean-square error in a change, were: density 1% low and 5% (45 cases); Young's modulus 18% low and 21% (29 cases); index 1% high and 3% (34 cases); dielectric constant κ 3% low and 37% (76 cases); Tauc gap 13% low and 23% (31 cases, and 1 with no value). Over amorphous materials of all sorts, they were 1% high and 2% for 50 bond lengths, and 1% high and 13% for 53 coordination numbers. No formation energy or thermal conductivity was compared.", "properties": {"density": {"bar": "met", "least_change_taken_as_resolved": "12%"}, "Young's modulus": {"bar": "missed, with an error in a change of 21% (23% among films), against a bar of 11% and 64% for predicting no change", "least_change_taken_as_resolved": "26%"}, "refractive index": {"bar": "missed, with an error in a change of 4.1% among films, against a bar of 3.5% and 19% for predicting no change", "least_change_taken_as_resolved": "7%"}, "dielectric constant κ": {"bar": "missed, with an error in a change of 37% (45% among films), against a bar of 15% and 90% for predicting no change", "least_change_taken_as_resolved": "45%"}, "Tauc gap": {"bar": "missed, with an error in a change of 23%, against a bar of 9% and 39% for predicting no change", "least_change_taken_as_resolved": "26%"}, "mean bond length": {"bar": "missed, with an error in a change of 2.7% among films, against a bar of 2% and 22% for predicting no change", "least_change_taken_as_resolved": "4%"}, "mean coordination number": {"bar": "missed, with an error in a change of 13% (15% among films), against a bar of 10% and 69% for predicting no change", "least_change_taken_as_resolved": "17%"}}}, "density_g_per_cm3": {"mean": 2.761, "standard_error": 0.047, "cells": 6}, "youngs_modulus_gpa": {"mean": 109.226, "standard_error": 7.159, "cells": 6}, "refractive_index": {"mean": 1.578, "standard_error": 0.008, "cells": 4}, "static_dielectric_constant": {"mean": 6.395, "standard_error": 0.251, "cells": 4}, "tauc_gap_ev": {"mean": 6.115, "standard_error": 0.041, "cells": 4}, "mean_coordination": {"mean": 4.305, "standard_error": 0.036, "cells": 6}, "mean_bond_length_angstrom": {"mean": 1.737, "standard_error": 0.004, "cells": 6}, "formation_energy_ev_per_atom": {"mean": -3.069, "standard_error": 0.005, "cells": 6}, "reuss_lower_bound_on_youngs_modulus_gpa": 100.266, "neighbours": {"Al": {"O": {"number": 4.492, "median_distance_angstrom": 1.804}}, "O": {"Al": {"number": 1.586, "median_distance_angstrom": 1.804}, "Si": {"number": 0.947, "median_distance_angstrom": 1.623}}, "Si": {"O": {"number": 4.023, "median_distance_angstrom": 1.623}}}, "spectrum": {"note": "Near and below the gap it includes the defect states that so fast a quench leaves.", "photon_energy_ev": [5.1, 5.6, 6.1, 6.6, 7.1, 7.6, 8.1, 8.6, 9.1], "epsilon_2": [0.0, 0.004, 0.011, 0.06, 0.139, 0.279, 0.461, 0.66, 0.836]}, "notes_on_the_results": {"remarks": ["HSE06's highest filled and lowest empty levels at Γ, which may be a defect's, lie 6.08, 5.48, 5.96, 4.96 eV apart in the cells. It puts the six levels on each side of the gap 1.15 eV further apart, on average, than r²SCAN does.", "Tauc's line is fitted to the cells' mean r²SCAN spectrum of independent electrons, raised by that much, where α is 30,000 to 200,000 cm⁻¹. α first reaches 10,000 cm⁻¹ at 6.50 eV and 100,000 cm⁻¹ at 8.10 eV.", "The cells' own indices are 1.578, 1.571, 1.599, 1.563, and those cells' mean density is 2.701 g/cm³."]}, "run_times": ["melt and quench on the learned potential PET-MAD-S 1.6 (with VASP's single points, to correct its pressure), 4 runs (100 atoms): 6,080 to 8,054 s each on 4 vCPUs (AMD EPYC).", "r²SCAN+rVV10 relaxation in VASP, 6 runs (97 to 100 atoms): 155 to 364 s each on 16 vCPUs (AMD EPYC, Intel Xeon).", "r²SCAN response to a field in VASP, 4 runs (97 to 100 atoms): 439 to 1,642 s each on 16 vCPUs (AMD EPYC, Intel Xeon).", "r²SCAN+rVV10 force constants in VASP, 4 runs (97 to 100 atoms): 349 to 733 s each on 16 vCPUs (AMD EPYC).", "r²SCAN+rVV10 elastic constants in VASP, 6 runs (97 to 100 atoms): 532 to 925 s each on 16 vCPUs (AMD EPYC, Intel Xeon).", "HSE06 levels in VASP, 4 runs (97 to 100 atoms): 79 to 118 s each on 16 vCPUs (AMD EPYC, Intel Xeon).", "r²SCAN optical spectrum in VASP, 4 runs (97 to 100 atoms): 299 to 485 s each on 16 vCPUs (AMD EPYC).", "melt and quench on the learned potential PET-MAD-S 1.6, 2 runs (97 atoms): 4,345 to 4,425 s each on 4 vCPUs (Intel Xeon)."]}